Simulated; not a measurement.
{"formula": "Ag2FeTeO6", "space_group": "R-3", "property": "band gap", "method": {"name": "HSE06, without phonons or spin–orbit coupling", "program": "dft", "known_error": "In our tests HSE06 and r²SCAN disagreed on which magnets are half-metals, as on Co₂MnSi and Co₂FeSi, and we have no test of one spin's gap against measurement."}, "notes": ["HSE06 exaggerates a metal's splitting of the spins, and can make a half-metal of one that really has no such gap, or no moments.", "The calculation keeps the crystal's symmetry, so it could miss a gap that needs orbitals or charges to order, or atoms to pair.", "The remaining notes are on the crystal's structure and ground state.", "r²SCAN+U can choose the wrong magnetic order, or give one to a crystal that really has none."], "caution": "The crystal's structure or ground state is in some doubt; see the notes after the results.", "values": {"band_gap_eV": 0.0, "gap_of_one_spin_eV": 3.02, "sizes_of_the_largest_moments_within_atomic_spheres_μB": {"Fe": 4.08, "Ag": 0.2, "O": 0.2}}, "structure": {"cell": {"a": 5.452, "c": 13.428}, "sites": [["Ag", "6c", 0, 0, 0.252], ["Fe", "3a", 0, 0, 0], ["Te", "3b", 0, 0, 0.5], ["O", "18f", 0.0115, 0.4215, 0.2489]], "relaxed_in": "r²SCAN+U (U = 2.5 eV on Fe)", "starting_structure": "a calculated one from the Open Quantum Materials Database"}, "ground_state": {"method": "r²SCAN+U", "program": "dft", "energy_above_hull_meV_per_atom": 109, "band_gap_eV": 0.0, "band_gap_with_spin_orbit_eV": 0.0, "magnetic_order": "ferromagnetic"}, "notes_on_the_results": {"notes": ["It is a half-metal in HSE06: the majority spin has a gap of 3.02 eV, with the Fermi level about 0.5 eV above the gap's lower edge.", "In r²SCAN+U it is a half-metal too.", "The remaining notes are on the crystal's structure and ground state.", "Another structure of this formula, one from Alexandria in space group P2_1/c, lies 32 meV per atom below the crystal.", "The Fe ions lie on a symmetry axis and, by a rough count from the net moment, may have their d level partly filled. Uniform strains that split it led to no clearly lower state, but no run started from a Jahn–Teller distortion that alternates from ion to ion. So r²SCAN+U could have missed a gap that needs such a distortion, or an order of the orbitals or charges.", "The crystal comes out as a metal with its U, which suits insulators: a U favours moments, and an order of charges or orbitals that would open a gap can be missed."]}, "run_times": {"this_property": ["HSE06 single point with band energies, 2 runs (10 atoms, 5×5×5 k-mesh, bands at 7 k-points, spin-polarised): 68 to 69 s each on 16 vCPUs (Intel Xeon).", "PBEsol+U single point, 2 runs (10 atoms, 3×3×3 k-mesh, spin-polarised): 7 s each on 4 vCPUs (Intel Xeon).", "PBEsol+U search for the lowest filling of the orbitals (10 atoms, 3×3×3 k-mesh, spin-polarised, light settings): 7 s on 4 vCPUs (Intel Xeon).", "Together these used 38 vCPU-minutes."]}}